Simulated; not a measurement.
{"material": "VSi₂ on O-terminated diamond(001)", "family": "contacts to diamond", "design": {"semiconductor": "diamond", "face": "(001)", "contact": "VSi2", "termination": "O"}, "name": "VSi₂ on O-terminated diamond(001)", "semiconductor": "diamond", "semiconductor_face": "(001)", "contact": "VSi2", "contact_structure": "CrSi₂ type", "contact_space_group": "P6_222", "spin": "none, so any magnetic order is left out", "terminating_element": "O", "segregated_element": null, "method": "Periodic cells of alternating semiconductor and contact, each with two interfaces and its own orientation of the contact, which takes the strain. The learned potential PET-MAD chose each cell's endings and arrangement. Our DFT code then relaxed all but the semiconductor's middle in r²SCAN (PAW, 480 eV). A barrier joins r²SCAN's Fermi level to the bulk's HSE06 band edges through the electrostatic potential in that middle, with spin–orbit coupling in the valence edge. It and the interface energy are means of the cell's two interfaces. The interface energy is against the bulk semiconductor and the strained contact, whose strain energy is the learned potential's, at the chemical potentials given, which are in the middle of any range that is left free, and against the pure element for any added atoms. That with no reservoir has each cell at the potentials that favour it least, of those that the two crystals allow. A relaxation has settled once its forces are under 0.12 eV/Å and the next step promises under 0.03 eV, or once they are under 0.35 eV/Å and two steps have gained under 0.03 eV.", "check_against_measurements": {"summary": "This method failed its comparison with measurements on such contacts. Against published hole barriers of 38 contacts on bare or terminated diamond, it was 0.62 eV off (root mean square), and 0.31 eV too high on average. The difference between two contacts or terminations was 0.66 eV off, which ties with the 0.67 eV of predicting none. Compounds and interface energies are unchecked. That comparison came before terminated faces were made to keep their order, and a rerun of most of those cases was no better. The calculated gap is 5.30 eV, against a measured 5.47 (as quoted by Baumann and Nemanich, Journal of Applied Physics 83, 2072, 1998). So these values are this method's, and aren't known to be a real contact's.", "properties": {}}, "notes": ["with one cell, the barrier is that of the arrangement found, and another search could give a different one", "the interface energy includes the added atoms' binding, against their own gas or crystal, so it can be negative", "every interface is clean and at 0 K; the search lets the outer 3 to 4 Å of each crystal mix, which for a reactive metal can take up most or all of the contact, as that may be only 11 Å thick", "the search is short and can miss the lowest arrangement, and the barriers have no image lowering or band bending", "the k-mesh is shifted to leave out the zone's centre, so states at a band's very edge aren't sampled; a negative barrier means that the Fermi level lies in the band, and its size is rough", "VASP supplied the band edges' small steps from the k-mesh to the true extrema, and the spin–orbit shift", "each face has one terminating atom for each of its outer atoms, and the search favoured arrangements that keep that layer on it under the contact"], "electron_barrier_eV": 3.09, "hole_barrier_eV": 2.21, "hse06_band_gap_eV": 5.3, "interface_energy_J_per_m2": -1.64, "interface_energy_with_no_reservoir_J_per_m2": -1.54, "values_are": "means over the cells", "cells_without_a_result": 0, "barrier_standard_error_eV": 0.52, "barrier_standard_error_is": "from the 0.52 eV by which such a contact's cells usually scatter", "chemical_potentials_against_the_elements_eV": {"C": 0.0, "V": -0.7, "Si": -0.35}, "cells": [{"contact_face": "(10-10)", "contact_strains_percent": [2.6, -3.0], "area_angstrom2": 57.1, "formula": "C207O18Si42V22", "electron_barrier_eV": 3.09, "hole_barrier_eV": 2.21, "interface_energy_J_per_m2": -1.64, "rough_electron_barriers_at_the_semiconductors_upper_and_lower_faces_from_the_field_in_its_middle_eV": [3.03, 3.15], "k_mesh": [4, 4, 1], "largest_force_eV_per_angstrom": 0.247, "relaxation_settled": true, "thickest_mixed_layer_angstrom": 0.0, "contact_atoms": 64, "contact_atoms_over_3.6_angstrom_from_the_semiconductors": 56, "structure_from_the_learned_potential": {"lattice_angstrom": [[-7.553, 0.0, 0.0], [-2.518, -7.553, 0.0], [-2.278, 1.744, 38.258]], "species": ["V", "V", "Si", "Si", "Si", "Si", "Si", "Si", "V", "V", "V", "V", "Si", "Si", "Si", "Si", "Si", "Si", "O", "O", "O", "O", "O", "O", "O", "O", "O", "C", "C", "C", "C", "C", "C", "C", "C", "C", "C", "C", "C", "C", "C", "C", "C", "C", "C", "C", "C", "C", "C", "C", "C", "C", "C", "C", "C", "C", "C", "C", "C", "C", "C", "C", "C", "C", "C", "C", "C", "C", "C", "C", "C", "C", "C", "C", "C", "C", "C", "C", "C", "C", "C", "C", "C", "C", "C", "C", "C", "C", "C", "C", "C", "C", "C", "C", "C", "C", "C", "C", "C", "C", "C", "C", "C", "C", "C", "C", "C", "C", "C", "C", "C", "C", "C", "C", "C", "C", "C", "C", "C", "C", "C", "C", "C", "C", "C", "C", "C", "C", "C", "C", "C", "C", "C", "C", "C", "C", "C", "C", "C", "C", "C", "C", "C", "C", "C", "C", "C", "C", "C", "C", "C", "C", "C", "C", "C", "C", "C", "C", "C", "C", "C", "C", "C", "C", "C", "C", "C", "C", "C", "C", "C", "C", "C", "C", "C", "C", "C", "C", "C", "C", "C", "C", "C", "C", "C", "C", "C", "C", "C", "C", "C", "C", "C", "C", "C", "C", "C", "C", "C", "C", "C", "C", "C", "C", "C", "C", "C", "C", "C", "C", "C", "C", "C", "C", "C", "C", "C", "C", "C", "C", "C", "C", "C", "C", "C", "C", "C", "C", "C", "C", "C", "C", "C", "C", "O", "O", "O", "O", "O", "O", "O", "O", "O", "V", "V", "V", "V", "Si", "Si", "Si", "Si", "Si", "Si", "V", "V", "Si", "Si", "Si", "Si", "Si", "Si", "V", "V", "V", "V", "Si", "Si", "Si", "Si", "Si", "Si", "V", "V", "Si", "Si", "Si", "Si", "Si", "Si", "V", "V", "V", "V", "Si", "Si", "Si", "Si", "Si", "Si"], "cartesian_positions_angstrom": [[-6.404, -3.023, -16.008], [-3.866, -6.801, -15.986], [-2.391, -1.462, -15.459], [-5.358, -0.821, -15.424], [-7.414, -5.246, -15.254], [-2.848, -4.605, -15.256], [-7.662, -1.106, -14.667], [-5.129, -4.915, -14.55], [-4.094, -2.635, -14.17], [-6.155, -7.215, -14.164], [-1.118, -3.277, -14.158], [-9.128, -6.536, -13.963], [-6.384, -2.933, -13.457], [-3.916, -6.862, -13.398], [-2.346, -1.564, -12.738], [-5.239, -0.805, -12.71], [-8.588, -4.101, -11.955], [-9.539, -6.597, -11.461], [-2.466, -4.111, -11.107], [-7.91, -5.899, -11.076], [-2.441, -1.78, -11.056], [-5.001, -0.663, -11.021], [-7.558, -0.715, -10.931], [-7.529, -3.505, -10.821], [-5.023, -2.771, -10.536], [-5.048, -5.021, -10.544], [-4.999, -7.258, -10.535], [-2.487, -1.03, -9.944], [-5.019, -1.47, -9.933], [-7.548, -1.161, -9.747], [-2.499, -4.33, -9.727], [-5.04, -6.169, -9.698], [-5.028, -3.872, -9.698], [-7.604, -5.743, -9.699], [-2.512, -5.915, -9.674], [-7.541, -4.147, -9.592], [-3.761, -1.266, -9.024], [-1.26, -1.247, -8.988], [-6.28, -1.317, -8.993], [-6.318, -6.214, -8.895], [-3.75, -3.869, -8.878], [-3.769, -6.23, -8.85], [-8.816, -6.188, -8.844], [-8.819, -3.871, -8.842], [-6.286, -3.84, -8.811], [-3.811, 0.006, -8.086], [-3.737, -2.534, -8.079], [-1.275, -2.532, -8.066], [-8.789, -7.533, -8.063], [-3.766, -7.529, -8.035], [-6.298, -2.536, -8.021], [-3.787, -5.039, -7.908], [-6.274, -5.042, -7.908], [-8.825, -5.03, -7.867], [-2.527, 0.0, -7.158], [-5.03, -0.01, -7.149], [-10.065, -7.552, -7.142], [-2.517, -2.517, -7.151], [-7.555, -2.509, -7.14], [-5.018, -2.518, -7.148], [-5.03, -5.043, -7.047], [-2.528, -5.037, -7.032], [-7.549, -5.039, -7.039], [-2.526, -1.255, -6.262], [-5.028, -1.261, -6.253], [-7.553, -1.255, -6.253], [-7.552, -3.762, -6.211], [-5.033, -3.767, -6.214], [-2.522, -6.308, -6.203], [-7.548, -6.31, -6.205], [-5.033, -6.311, -6.213], [-2.52, -3.762, -6.21], [-1.261, -1.255, -5.355], [-3.775, -1.255, -5.352], [-6.292, -1.259, -5.356], [-8.814, -6.308, -5.329], [-1.26, -3.763, -5.328], [-3.777, -6.314, -5.323], [-6.292, -3.762, -5.328], [-6.289, -6.314, -5.325], [-3.777, -3.764, -5.328], [-8.812, -5.034, -4.45], [-1.262, -0.004, -4.444], [-3.777, -0.006, -4.445], [-3.776, -2.511, -4.45], [-6.29, -0.002, -4.449], [-6.294, -2.514, -4.448], [-3.774, -5.038, -4.449], [-6.297, -5.04, -4.448], [-1.26, -2.515, -4.448], [-2.518, -5.036, -3.561], [-2.518, -2.518, -3.561], [-7.553, -5.036, -3.561], [-7.553, -2.518, -3.561], [-7.553, 0.0, -3.561], [-5.036, -5.036, -3.561], [-5.036, -2.518, -3.561], [-5.036, 0.0, -3.561], [-2.518, 0.0, -3.561], [-2.518, -3.777, -2.67], [-2.518, -1.259, -2.67], [-7.553, -3.777, -2.67], [-7.553, -1.259, -2.67], [-2.518, -6.294, -2.67], [-5.036, -3.777, -2.67], [-5.036, -1.259, -2.67], [-7.553, -6.294, -2.67], [-5.036, -6.294, -2.67], [-8.812, -6.294, -1.78], [-1.259, -3.777, -1.78], [-6.294, -6.294, -1.78], [-6.294, -3.777, -1.78], [-6.294, -1.259, -1.78], [-3.777, -6.294, -1.78], [-3.777, -3.777, -1.78], [-3.777, -1.259, -1.78], [-1.259, -1.259, -1.78], [-8.812, -5.036, -0.89], [-1.259, -2.518, -0.89], [-6.294, -5.036, -0.89], [-6.294, -2.518, -0.89], [-6.294, 0.0, -0.89], [-3.777, -5.036, -0.89], [-3.777, -2.518, -0.89], [-3.777, 0.0, -0.89], [-1.259, 0.0, -0.89], [-7.553, -7.553, 0.0], [-7.553, -5.036, 0.0], [-5.036, -7.553, 0.0], [-5.036, -5.036, 0.0], [-5.036, -2.518, 0.0], [-2.518, -7.553, 0.0], [-2.518, -5.036, 0.0], [-2.518, -2.518, 0.0], [-7.553, -2.518, 0.0], [-7.553, -6.294, 0.89], [-7.553, -3.777, 0.89], [-5.036, -6.294, 0.89], [-5.036, -3.777, 0.89], [-5.036, -1.259, 0.89], [-2.518, -6.294, 0.89], [-2.518, -3.777, 0.89], [-2.518, -1.259, 0.89], [-7.553, -1.259, 0.89], [-3.777, -1.259, 1.78], [-6.294, -6.294, 1.78], [-1.259, -1.259, 1.78], [-3.777, -6.294, 1.78], [-3.777, -3.777, 1.78], [-6.294, -1.259, 1.78], [-8.812, -6.294, 1.78], [-8.812, -3.777, 1.78], [-6.294, -3.777, 1.78], [-6.294, -7.553, 2.67], [-6.294, -5.036, 2.67], [-3.777, -7.553, 2.67], [-3.777, -5.036, 2.67], [-3.777, -2.518, 2.67], [-8.812, -7.553, 2.67], [-8.812, -5.036, 2.67], [-1.259, -2.518, 2.67], [-6.294, -2.518, 2.67], [-2.518, -2.518, 3.561], [-2.518, 0.0, 3.561], [-7.553, -2.518, 3.561], [-2.518, -7.553, 3.561], [-2.518, -5.036, 3.561], [-5.036, -2.518, 3.561], [-7.553, -7.553, 3.561], [-7.553, -5.036, 3.561], [-5.036, -5.036, 3.561], [-5.033, -3.778, 4.448], [-7.558, -6.295, 4.447], [-5.035, -1.26, 4.448], [-7.558, -3.774, 4.447], [-2.515, -6.295, 4.448], [-5.032, -6.295, 4.45], [-2.514, -3.774, 4.451], [-7.556, -1.26, 4.45], [-2.518, -1.26, 4.45], [-6.296, -6.294, 5.324], [-3.768, -3.786, 5.334], [-6.3, -3.775, 5.323], [-8.818, -6.29, 5.338], [-3.773, -1.262, 5.332], [-6.3, -1.256, 5.333], [-3.768, -6.302, 5.342], [-1.262, -3.77, 5.347], [-1.259, -1.258, 5.348], [-6.302, -5.036, 6.206], [-6.295, -7.55, 6.214], [-6.3, -2.518, 6.214], [-3.771, -2.526, 6.217], [-3.77, -5.049, 6.232], [-8.816, -7.548, 6.225], [-8.817, -5.023, 6.23], [-1.261, -2.509, 6.25], [-1.252, -0.009, 6.248], [-5.036, -2.521, 7.07], [-5.044, -5.061, 7.079], [-7.554, -7.545, 7.08], [-7.559, -5.011, 7.098], [-2.522, -0.022, 7.121], [-7.546, -2.508, 7.135], [-2.51, -5.035, 7.144], [-2.525, -2.522, 7.145], [-10.054, -7.553, 7.15], [-5.033, -1.262, 7.936], [-5.048, -3.811, 7.926], [-7.555, -6.253, 7.953], [-5.063, -6.324, 7.986], [-7.54, -3.753, 8.021], [-2.529, -3.778, 8.046], [-2.544, -1.269, 8.048], [-2.492, -6.296, 8.049], [-7.516, -1.253, 8.057], [-6.332, -6.303, 8.849], [-6.247, -3.78, 8.862], [-3.825, -3.796, 8.894], [-3.853, -1.277, 8.896], [-3.787, -6.29, 8.913], [-6.196, -1.256, 8.924], [-8.748, -6.279, 8.928], [-1.256, -1.246, 8.952], [-8.795, -3.773, 8.956], [-4.02, -5.042, 9.642], [-6.323, -5.044, 9.696], [-4.173, -0.006, 9.707], [-4.201, -2.564, 9.74], [-5.854, -2.535, 9.742], [-3.743, -7.531, 9.753], [-8.335, -7.528, 9.758], [-1.27, -2.497, 9.763], [-8.704, -5.029, 9.862], [-5.048, -5.066, 10.505], [-7.413, -5.01, 10.57], [-2.117, -5.027, 10.853], [-3.483, -7.496, 10.946], [-6.181, -7.541, 10.962], [-1.383, -2.456, 10.981], [-6.269, -2.558, 11.033], [-3.808, -2.688, 11.058], [-8.618, -7.466, 11.11], [-2.274, -3.538, 12.384], [-2.437, -6.594, 12.381], [-7.252, -7.271, 12.498], [-5.077, -2.845, 12.502], [-7.466, -3.186, 13.284], [-4.845, -6.944, 13.294], [-3.872, -4.785, 13.694], [-8.439, -5.342, 13.731], [-3.418, -1.539, 13.742], [-6.379, -1.031, 13.76], [-6.154, -5.063, 14.468], [-1.125, -1.291, 14.499], [-2.193, -3.508, 15.004], [-2.571, -6.619, 15.002], [-5.096, -2.846, 15.059], [-7.211, -7.283, 15.059], [-4.884, -6.948, 15.749], [-7.425, -3.18, 15.749], [-3.432, -1.59, 16.363], [-8.481, -5.371, 16.358], [-6.367, -0.987, 16.362], [-3.836, -4.756, 16.359], [-1.124, -1.288, 17.104], [-6.159, -5.064, 17.094], [-7.238, -7.22, 17.676], [-2.201, -3.446, 17.677], [-5.077, -2.91, 17.686], [-2.563, -6.681, 17.673], [-7.42, -3.178, 18.364], [-4.9, -6.951, 18.362], [-6.365, -0.978, 18.947], [-3.841, -4.75, 18.96], [-3.435, -1.601, 18.957], [-8.471, -5.373, 18.951], [-6.159, -5.059, 19.654], [-1.119, -1.291, 19.657], [-2.18, -3.474, 20.293], [-7.215, -7.253, 20.252], [-5.104, -2.885, 20.283], [-2.585, -6.648, 20.262], [-7.417, -3.173, 21.067], [-4.902, -6.945, 21.025], [-3.464, -1.59, 21.581], [-8.495, -5.327, 21.582], [-3.818, -4.763, 21.616], [-6.337, -1.024, 21.574]]}, "structure_relaxed_in_r2scan": {"lattice_angstrom": [[-7.553, 0.0, 0.0], [-2.518, -7.553, 0.0], [-2.257, 1.743, 38.311]], "species": ["V", "V", "Si", "Si", "Si", "Si", "Si", "Si", "V", "V", "V", "V", "Si", "Si", "Si", "Si", "Si", "Si", "O", "O", "O", "O", "O", "O", "O", "O", "O", "C", "C", "C", "C", "C", "C", "C", "C", "C", "C", "C", "C", "C", "C", "C", "C", "C", "C", "C", "C", "C", "C", "C", "C", "C", "C", "C", "C", "C", "C", "C", "C", "C", "C", "C", "C", "C", "C", "C", "C", "C", "C", "C", "C", "C", "C", "C", "C", "C", "C", "C", "C", "C", "C", "C", "C", "C", "C", "C", "C", "C", "C", "C", "C", "C", "C", "C", "C", "C", "C", "C", "C", "C", "C", "C", "C", "C", "C", "C", "C", "C", "C", "C", "C", "C", "C", "C", "C", "C", "C", "C", "C", "C", "C", "C", "C", "C", "C", "C", "C", "C", "C", "C", "C", "C", "C", "C", "C", "C", "C", "C", "C", "C", "C", "C", "C", "C", "C", "C", "C", "C", "C", "C", "C", "C", "C", "C", "C", "C", "C", "C", "C", "C", "C", "C", "C", "C", "C", "C", "C", "C", "C", "C", "C", "C", "C", "C", "C", "C", "C", "C", "C", "C", "C", "C", "C", "C", "C", "C", "C", "C", "C", "C", "C", "C", "C", "C", "C", "C", "C", "C", "C", "C", "C", "C", "C", "C", "C", "C", "C", "C", "C", "C", "C", "C", "C", "C", "C", "C", "C", "C", "C", "C", "C", "C", "C", "C", "C", "C", "C", "C", "C", "C", "C", "C", "C", "C", "O", "O", "O", "O", "O", "O", "O", "O", "O", "V", "V", "V", "V", "Si", "Si", "Si", "Si", "Si", "Si", "V", "V", "Si", "Si", "Si", "Si", "Si", "Si", "V", "V", "V", "V", "Si", "Si", "Si", "Si", "Si", "Si", "V", "V", "Si", "Si", "Si", "Si", "Si", "Si", "V", "V", "V", "V", "Si", "Si", "Si", "Si", "Si", "Si"], "cartesian_positions_angstrom": [[-6.407, -3.021, -16.001], [-3.881, -6.809, -15.98], [-2.387, -1.466, -15.434], [-5.402, -0.828, -15.399], [-7.44, -5.254, -15.24], [-2.873, -4.613, -15.231], [-7.676, -1.116, -14.593], [-5.16, -4.923, -14.564], [-4.105, -2.648, -14.145], [-6.18, -7.231, -14.144], [-1.147, -3.3, -14.143], [-9.136, -6.521, -13.929], [-6.402, -2.975, -13.458], [-3.932, -6.851, -13.42], [-2.3, -1.575, -12.757], [-5.321, -0.834, -12.728], [-8.603, -4.138, -12.004], [-9.57, -6.621, -11.461], [-2.477, -4.124, -11.118], [-7.938, -5.937, -11.083], [-2.43, -1.795, -11.064], [-4.994, -0.686, -11.036], [-7.528, -0.701, -10.968], [-7.533, -3.548, -10.865], [-5.016, -2.783, -10.55], [-5.058, -5.038, -10.54], [-5.032, -7.27, -10.554], [-2.492, -1.032, -9.96], [-5.018, -1.48, -9.945], [-7.536, -1.167, -9.767], [-2.512, -4.327, -9.745], [-5.05, -6.188, -9.712], [-5.042, -3.884, -9.717], [-7.614, -5.759, -9.722], [-2.524, -5.92, -9.68], [-7.55, -4.149, -9.628], [-3.761, -1.261, -9.038], [-1.252, -1.226, -9.003], [-6.279, -1.291, -8.995], [-6.328, -6.224, -8.908], [-3.763, -3.863, -8.901], [-3.777, -6.231, -8.852], [-8.822, -6.19, -8.845], [-8.832, -3.863, -8.871], [-6.296, -3.839, -8.837], [-3.81, 0.006, -8.091], [-3.739, -2.529, -8.088], [-1.28, -2.524, -8.087], [-8.784, -7.533, -8.068], [-3.767, -7.531, -8.034], [-6.302, -2.532, -8.041], [-3.797, -5.034, -7.92], [-6.286, -5.039, -7.921], [-8.821, -5.021, -7.884], [-2.527, -0.0, -7.164], [-5.033, -0.003, -7.158], [-10.058, -7.552, -7.153], [-2.515, -2.511, -7.165], [-7.563, -2.515, -7.16], [-5.026, -2.517, -7.161], [-5.042, -5.039, -7.059], [-2.526, -5.029, -7.05], [-7.553, -5.032, -7.052], [-2.521, -1.257, -6.266], [-5.032, -1.26, -6.263], [-7.555, -1.258, -6.261], [-7.554, -3.76, -6.217], [-5.035, -3.761, -6.22], [-2.516, -6.303, -6.216], [-7.548, -6.306, -6.218], [-5.039, -6.31, -6.22], [-2.52, -3.757, -6.215], [-1.262, -1.258, -5.361], [-3.776, -1.26, -5.361], [-6.294, -1.262, -5.36], [-8.809, -6.308, -5.332], [-1.258, -3.764, -5.332], [-3.775, -6.311, -5.334], [-6.296, -3.762, -5.333], [-6.294, -6.308, -5.332], [-3.777, -3.761, -5.336], [-8.812, -5.036, -4.45], [-1.259, -0.007, -4.451], [-3.777, -0.007, -4.452], [-3.778, -2.514, -4.453], [-6.295, -0.007, -4.452], [-6.293, -2.512, -4.452], [-3.779, -5.033, -4.452], [-6.292, -5.037, -4.45], [-1.26, -2.514, -4.453], [-2.518, -5.036, -3.561], [-2.518, -2.518, -3.561], [-7.553, -5.036, -3.561], [-7.553, -2.518, -3.561], [-7.553, 0.0, -3.561], [-5.036, -5.036, -3.561], [-5.036, -2.518, -3.561], [-5.036, 0.0, -3.561], [-2.518, 0.0, -3.561], [-2.518, -3.777, -2.67], [-2.518, -1.259, -2.67], [-7.553, -3.777, -2.67], [-7.553, -1.259, -2.67], [-2.518, -6.294, -2.67], [-5.036, -3.777, -2.67], [-5.036, -1.259, -2.67], [-7.553, -6.294, -2.67], [-5.036, -6.294, -2.67], [-8.812, -6.294, -1.78], [-1.259, -3.777, -1.78], [-6.294, -6.294, -1.78], [-6.294, -3.777, -1.78], [-6.294, -1.259, -1.78], [-3.777, -6.294, -1.78], [-3.777, -3.777, -1.78], [-3.777, -1.259, -1.78], [-1.259, -1.259, -1.78], [-8.812, -5.036, -0.89], [-1.259, -2.518, -0.89], [-6.294, -5.036, -0.89], [-6.294, -2.518, -0.89], [-6.294, 0.0, -0.89], [-3.777, -5.036, -0.89], [-3.777, -2.518, -0.89], [-3.777, 0.0, -0.89], [-1.259, 0.0, -0.89], [-7.553, -7.553, 0.0], [-7.553, -5.036, 0.0], [-5.036, -7.553, 0.0], [-5.036, -5.036, 0.0], [-5.036, -2.518, 0.0], [-2.518, -7.553, 0.0], [-2.518, -5.036, 0.0], [-2.518, -2.518, 0.0], [-7.553, -2.518, 0.0], [-7.553, -6.294, 0.89], [-7.553, -3.777, 0.89], [-5.036, -6.294, 0.89], [-5.036, -3.777, 0.89], [-5.036, -1.259, 0.89], [-2.518, -6.294, 0.89], [-2.518, -3.777, 0.89], [-2.518, -1.259, 0.89], [-7.553, -1.259, 0.89], [-3.777, -1.259, 1.78], [-6.294, -6.294, 1.78], [-1.259, -1.259, 1.78], [-3.777, -6.294, 1.78], [-3.777, -3.777, 1.78], [-6.294, -1.259, 1.78], [-8.812, -6.294, 1.78], [-8.812, -3.777, 1.78], [-6.294, -3.777, 1.78], [-6.294, -7.553, 2.67], [-6.294, -5.036, 2.67], [-3.777, -7.553, 2.67], [-3.777, -5.036, 2.67], [-3.777, -2.518, 2.67], [-8.812, -7.553, 2.67], [-8.812, -5.036, 2.67], [-1.259, -2.518, 2.67], [-6.294, -2.518, 2.67], [-2.518, -2.518, 3.561], [-2.518, 0.0, 3.561], [-7.553, -2.518, 3.561], [-2.518, -7.553, 3.561], [-2.518, -5.036, 3.561], [-5.036, -2.518, 3.561], [-7.553, -7.553, 3.561], [-7.553, -5.036, 3.561], [-5.036, -5.036, 3.561], [-5.034, -3.776, 4.448], [-7.557, -6.296, 4.448], [-5.036, -1.259, 4.451], [-7.557, -3.776, 4.45], [-2.52, -6.296, 4.453], [-5.037, -6.295, 4.45], [-2.517, -3.775, 4.451], [-7.553, -1.258, 4.453], [-2.516, -1.259, 4.455], [-6.298, -6.297, 5.331], [-3.768, -3.782, 5.339], [-6.299, -3.772, 5.329], [-8.818, -6.29, 5.34], [-3.774, -1.26, 5.337], [-6.3, -1.257, 5.336], [-3.774, -6.3, 5.346], [-1.263, -3.77, 5.346], [-1.256, -1.258, 5.354], [-6.296, -5.035, 6.207], [-6.298, -7.557, 6.219], [-6.3, -2.513, 6.219], [-3.772, -2.523, 6.225], [-3.768, -5.047, 6.229], [-8.816, -7.55, 6.229], [-8.813, -5.023, 6.234], [-1.26, -2.51, 6.256], [-1.254, -0.005, 6.252], [-5.041, -2.523, 7.078], [-5.039, -5.057, 7.084], [-7.557, -7.544, 7.093], [-7.551, -5.011, 7.104], [-2.528, -0.015, 7.128], [-7.546, -2.504, 7.145], [-2.509, -5.033, 7.146], [-2.522, -2.519, 7.153], [-10.058, -7.552, 7.159], [-5.032, -1.263, 7.947], [-5.046, -3.807, 7.928], [-7.558, -6.254, 7.963], [-5.064, -6.323, 7.989], [-7.537, -3.75, 8.026], [-2.53, -3.779, 8.052], [-2.546, -1.264, 8.056], [-2.497, -6.29, 8.055], [-7.514, -1.25, 8.071], [-6.331, -6.299, 8.857], [-6.243, -3.774, 8.862], [-3.839, -3.795, 8.884], [-3.849, -1.272, 8.916], [-3.798, -6.285, 8.908], [-6.199, -1.255, 8.939], [-8.749, -6.28, 8.945], [-1.258, -1.247, 8.96], [-8.794, -3.771, 8.96], [-4.003, -5.038, 9.67], [-6.299, -5.038, 9.704], [-4.176, 0.006, 9.726], [-4.194, -2.569, 9.737], [-5.841, -2.54, 9.75], [-3.721, -7.519, 9.755], [-8.339, -7.532, 9.768], [-1.269, -2.503, 9.777], [-8.686, -5.026, 9.871], [-5.085, -5.075, 10.513], [-7.406, -5.003, 10.554], [-2.065, -5.033, 10.898], [-3.476, -7.464, 10.951], [-6.184, -7.516, 10.97], [-1.388, -2.467, 10.988], [-6.266, -2.6, 11.024], [-3.798, -2.706, 11.048], [-8.632, -7.479, 11.111], [-2.289, -3.582, 12.382], [-2.408, -6.531, 12.37], [-7.278, -7.314, 12.511], [-5.05, -2.813, 12.506], [-7.432, -3.191, 13.331], [-4.871, -6.949, 13.335], [-3.89, -4.785, 13.733], [-8.4, -5.35, 13.768], [-3.395, -1.542, 13.767], [-6.409, -1.033, 13.785], [-6.145, -5.07, 14.543], [-1.125, -1.303, 14.604], [-2.182, -3.527, 15.032], [-2.576, -6.61, 15.028], [-5.094, -2.835, 15.077], [-7.208, -7.305, 15.082], [-4.884, -6.951, 15.809], [-7.42, -3.19, 15.809], [-3.413, -1.609, 16.402], [-8.467, -5.385, 16.393], [-6.375, -0.983, 16.404], [-3.838, -4.752, 16.39], [-1.118, -1.294, 17.193], [-6.152, -5.069, 17.167], [-7.231, -7.239, 17.726], [-2.192, -3.463, 17.733], [-5.076, -2.905, 17.734], [-2.561, -6.673, 17.726], [-7.409, -3.18, 18.441], [-4.895, -6.958, 18.447], [-6.365, -0.978, 19.01], [-3.845, -4.749, 19.011], [-3.424, -1.616, 19.011], [-8.464, -5.383, 19.005], [-6.152, -5.068, 19.723], [-1.119, -1.294, 19.73], [-2.171, -3.484, 20.348], [-7.207, -7.254, 20.312], [-5.101, -2.885, 20.341], [-2.583, -6.656, 20.326], [-7.411, -3.183, 21.12], [-4.896, -6.953, 21.111], [-3.447, -1.606, 21.652], [-8.5, -5.344, 21.656], [-3.819, -4.757, 21.672], [-6.317, -1.019, 21.65]]}}], "notes_on_the_results": {"notes": ["the search could add or remove atoms at the chemical potentials given, as if from a reservoir, and the interface energy includes what that gained; had the two crystals been their only source, with pure elements left over, the same cells would give −1.54 J/m², or less if those elements reacted in turn"]}, "run_times": ["structure search with the learned potential PET-MAD (289 atoms): 2,606 s on 16 vCPUs (AMD EPYC).", "r²SCAN relaxation in our DFT code (289 atoms): 554 s on 16 vCPUs (AMD EPYC).", "r²SCAN single point in our DFT code (289 atoms): 1,753 s on 16 vCPUs (AMD EPYC)."]}